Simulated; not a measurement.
{"formula": "PdAuZnIn", "space_group": "F-43m", "property": "Bader charges", "method": {"name": "r²SCAN, with Bader's analysis of the density", "program": "our DFT code", "known_error": "In our tests on over 100 crystals, our DFT code's and VASP's mean charges of an element differed by 0.01 e in the median, and by about 0.3 e at most, in perchlorates, where our DFT code's match a calculation with all the electrons."}, "notes": ["A Bader charge is not an oxidation state: in a salt it's usually smaller, and in an alloy it also counts how the atoms share the space.", "Our own script averages the atoms' charges, and gives any maximum of the density on a bond between two like atoms of a non-metal or metalloid to those atoms.", "Electrons between the atoms, as in an electride, count as an atom's unless the density has a maximum there.", "The values leave out spin–orbit coupling."], "values": {"mean_charges_e": {"Pd": -0.51, "Au": -0.78, "Zn": 0.52, "In": 0.77}, "mean_basin_volumes_Å3": {"Pd": 18.1, "Au": 20.8, "Zn": 12.4, "In": 15.3}}, "structure": {"cell": {"a": 6.435}, "sites": [["Pd", "4a", 0, 0, 0], ["Au", "4b", 0.5, 0.5, 0.5], ["Zn", "4c", 0.25, 0.25, 0.25], ["In", "4d", 0.75, 0.75, 0.75]], "relaxed_in": "r²SCAN", "starting_structure": "a calculated one from the Alexandria database"}, "ground_state": {"method": "r²SCAN", "program": "our DFT code", "energy_above_hull_meV_per_atom": 85, "magnetic_order": "none"}, "run_times": {"this_property": ["Our DFT code, r²SCAN single point with Bader charges (4 atoms, 15×15×15 k-mesh): 14 s on 4 vCPUs (AMD EPYC)."]}}